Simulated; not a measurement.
{"formula": "Ba6Bi2Al12O27", "space_group": "R3", "property": "band gap under pressure", "method": {"name": "r²SCAN, from cells of slightly less and more volume with the shape and atoms relaxed, at 0 K", "program": "dft", "known_error": "In our tests of r²SCAN on nine mostly stiff crystals without moments, the gap's dE/d ln V was on average 1.0 eV from the measured one and its dE/dP 7 meV per GPa, though a soft crystal's error per GPa can be many times that."}, "notes": ["The slopes leave out spin–orbit coupling, which can change them.", "The remaining notes are on the crystal's structure and ground state.", "With spin–orbit coupling a gap in r²SCAN is usually too narrow, so it needn't be nearer the real one than the gap without."], "caution": "The crystal's structure or ground state is in some doubt; see the notes after the results.", "values": {"gap_slope_with_pressure_meV_per_GPa": 20.8, "gap_slope_with_log_volume_eV": -1.83, "least_direct_gap_slope_with_log_volume_eV": -1.78, "hydrostatic_bulk_modulus_GPa": 87.9}, "structure": {"cell": {"a": 18.241, "c": 7.383}, "sites": [["Ba", "9b", 0.0808, 0.517, 0], ["Ba", "9b", 0.1878, 0.7721, 0.8231], ["Bi", "3a", 0, 0, 0.0215], ["Bi", "3a", 0, 0, 0.432], ["Al", "9b", 0.0163, 0.2772, 0.9434], ["Al", "9b", 0.0719, 0.682, 0.2079], ["Al", "9b", 0.0798, 0.885, 0.7808], ["Al", "9b", 0.1918, 0.0792, 0.7097], ["O", "9b", 0.015, 0.7242, 0.3131], ["O", "9b", 0.0243, 0.1422, 0.6389], ["O", "9b", 0.0551, 0.3754, 0.837], ["O", "9b", 0.0615, 0.592, 0.3146], ["O", "9b", 0.0816, 0.5127, 0.6184], ["O", "9b", 0.089, 0.0041, 0.2302], ["O", "9b", 0.137, 0.3969, 0.5049], ["O", "9b", 0.1441, 0.1211, 0.8584], ["O", "9b", 0.181, 0.7594, 0.2011]], "relaxed_in": "r²SCAN", "starting_structure": "a guess, made by putting other elements into another crystal's structure, and relaxing or resizing it with learned potentials"}, "ground_state": {"method": "r²SCAN", "program": "dft", "energy_above_hull_meV_per_atom": 0, "band_gap_eV": 3.96, "band_gap_with_spin_orbit_eV": 3.39, "magnetic_order": "none"}, "notes_on_the_results": {"notes": ["With 2% less and more volume (steps of 0.02 in ln V), and the shape and atoms relaxed, the pressure changes by +1.85 and −1.67 GPa, which is a bulk modulus of 87.9 GPa. Each 1% of volume changes a by 0.33% and c by 0.35%.", "The r²SCAN gap changes by +36 meV when squeezed and by −38 meV when stretched, so dE/d ln V is −1.83 eV and dE/dP is 20.8 meV per GPa.", "The least direct gap changes by +35 meV when squeezed and by −37 meV when stretched, so its dE/d ln V is −1.78 eV and its dE/dP is 20.3 meV per GPa.", "The remaining notes are on the crystal's structure and ground state.", "The ground state's band edges weren't searched for again with spin–orbit coupling, so its gap with that may be too wide.", "Without spin–orbit coupling, a wide gap in r²SCAN of an oxide of Bi is typically within about 10% of the measured edge of absorption."]}, "run_times": {"this_property": ["r²SCAN relaxation in a fixed cell, 5 runs (47 atoms, 56 k-points): from 43 s (3 steps) to 1.7 min (6 steps) on 16 vCPUs (AMD EPYC), summing to 5.9 min.", "r²SCAN single point with band energies, 3 runs (47 atoms, bands at 10 k-points): from 16 s (16 k-points) to 19 s (3×3×3 k-mesh) on 16 vCPUs (AMD EPYC), summing to 53 s.", "Together these used 1.8 vCPU-hours."]}}